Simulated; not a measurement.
{"formula": "SrS3", "space_group": "Aea2", "property": "point defect", "of": {"defect": "S vacancy", "site": ["S", "8b", 0.1394, 0.1673, 0.6405]}, "method": {"name": "r²SCAN+rVV10 supercell at one k-point, searched from several starting structures in PBEsol, corrected for its size, and set against HSE06's band edges", "program": "VASP 6.6.1, with our DFT code for the band edges and the permittivity, and pydefect 0.10.1 for the correction", "known_error": "Seven anion vacancies' levels were 0.6 eV from measured ones on average; formation energies were 0.5 eV off for Schottky and Frenkel pairs, nearly all in halides, and a like calculation of neutral oxygen vacancies was 0.8 eV off."}, "notes": ["The remaining notes are on the crystal's structure and ground state.", "A real form can lie above another if it is made at high pressure or temperature. DFT can also misrank two forms, as r²SCAN puts rutile above anatase, and hcp Co above bcc.", "The gap in r²SCAN+rVV10 is typically 20 to 30% too narrow, by our tests."], "caution": "Some of these results are doubtful; see the notes after them.", "structure": {"cell": {"a": 6.825, "b": 8.121, "c": 7.088}, "sites": [["Sr", "4a", 0, 0, 0], ["S", "4a", 0, 0, 0.4635], ["S", "8b", 0.1394, 0.1673, 0.6405]], "relaxed_in": "r²SCAN+rVV10", "starting_structure": "a calculated one from the Materials Project"}, "values": {"stable_charges": null, "transition_levels": null, "formation_energy_with_fermi_level_at_valence_band_top_eV": null, "formation_energy_with_fermi_level_in_mid_gap_eV": null}, "ground_state": {"method": "r²SCAN+rVV10", "program": "our DFT code", "energy_above_hull_meV_per_atom": 22, "magnetic_order": "none"}, "notes_on_the_results": {"notes": ["Charges from +2 to −2 were calculated, in a supercell of 48 atoms whose images lie 10.6 Å apart. There, at one mean-value k-point, away from Γ, VASP relaxed eight defect structures with PBEsol, and then, with r²SCAN+rVV10, the best at each charge that the defect held. A relaxation stops, often at its first step in the second functional, once it is predicted to gain under 4 meV more in the first or 8 meV in the second, and that gain is counted. One that runs out of steps may have up to 50 meV left. The size correction (after Kumagai and Oba) uses a static permittivity of 8.0 to 15.8 by axis. Of two sites it is on the one that is lowest at a charge of 0, by 0.03 eV in PBEsol. Its other charges were started only there, and on another site its levels may differ.", "The band edges are HSE06's, by our DFT code, 2.0 eV apart. Aligned by the mean electrostatic potential, HSE06's valence-band top lies 0.41 eV below r²SCAN+rVV10's, and its conduction-band bottom 0.34 eV above r²SCAN+rVV10's, whose gap is 1.27 eV with the supercell's settings. Unless it is said below, a deep level stays put while those edges move, so its depth changes by that edge's shift.", "The defect's levels aren't settled, since at a charge of −2 the whole cell rearranged. Started from the same rearrangement, the perfect supercell gains nothing that matters in PBEsol, so the rearrangement is the defect's own, and reaches too far for this cell.", "The study goes on without counting those runs of the defect, so none of the numbers below is settled. That leaves no calculated state at a charge of −2, though one there may be stable. It may lie far lower, so any formation energy below may be far too high, and any charge beyond those that were calculated is a guess. The states that are counted give no level in the gap.", "At a charge of 0, its nearest S (at first 2.08 Å away) moves about 0.4 Å inwards.", "Formation energy, not settled: 0.75 eV with the Fermi level in mid-gap (0.75 eV at the valence-band top and 0.75 eV at the conduction-band bottom), under the conditions of growth that favour the defect most, with a chemical potential, counted from the element at 0 K, of 0.00 eV for S, in equilibrium with elemental S. These energies put the crystal 22 meV per atom above its competing phases of other formulas, which is within the functional's error, so it is taken as level with them, which narrows the chemical potentials' range or fixes them.", "At a charge of −2 at least one starting structure didn't settle, or rearranged the whole cell, and is left out.", "These further numbers aren't settled. A state at a charge of −2 isn't counted, since the whole cell rearranged. If it is counted, then by r²SCAN+rVV10's own states, at 0 and −2, (0/−2) lies 0.89 eV above the valence-band top. The formation energy in mid-gap is then 0.51 eV, under the conditions of growth that favour the defect most.", "The remaining notes are on the crystal's structure and ground state.", "Another structure of this formula, one built by analogy with a form of BaS₃, in space group P-42_1m, lies 10 meV per atom below the crystal."]}, "run_times": {"this_property": ["Our DFT code, r²SCAN single point, 2 runs (8 atoms): 5 s (60 k-points) and 8 s (192 k-points) on 4 vCPUs.", "Our DFT code, r²SCAN single point with band energies (8 atoms, 60 k-points, bands at 79 k-points): 7 s on 16 vCPUs (Intel Xeon).", "Our DFT code, r²SCAN single point with band energies (8 atoms, 60 k-points, bands at 15 k-points): 7 s on 4 vCPUs (AMD EPYC 9R45).", "Our DFT code, HSE06 single point with band energies (8 atoms, 108 k-points, bands at 2 k-points): 58 s on 16 vCPUs (AMD EPYC).", "Our DFT code, r²SCAN single point with band energies (8 atoms, 108 k-points, bands at 4 k-points): 9 s on 4 vCPUs (AMD EPYC).", "Our DFT code, r²SCAN DFPT Γ-point phonons, permittivity and Born charges with their ground state (8 atoms, 128 k-points, further k-points of its own for the field's response): 31 s on 16 vCPUs (AMD EPYC).", "Our DFT code, r²SCAN DFPT Γ-point phonons with their ground state (8 atoms, 500 k-points): 40 s on 16 vCPUs (AMD EPYC).", "pydefect, finite-size charge corrections, 7 runs: 1 to 2 s each on 4 vCPUs (AMD EPYC), summing to 13 s.", "Its runs, timed or not, include those on the perfect crystal, and any on an element, but not those behind its hull of competing phases."]}}